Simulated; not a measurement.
{"formula": "RaAgBr3", "space_group": "C2/m", "property": "refractive index and optical absorption", "method": {"name": "r²SCAN+rVV10 by independent particles, moved to HSE06's gap, without excitons, local fields, phonons or spin–orbit coupling", "program": "dft", "known_error": "In our tests on 54 crystals with direct gaps over 1.2 eV, it missed the refractive index measured below the gap by 3% on average, while Abbe numbers were about a quarter too high, and absorption near the edge was often only half the measured."}, "notes": ["The onsets share the error of HSE06's gap. In our tests on 80 compounds of Cu or Ag, HSE06 missed the measured gap by 0.35 eV on average, and was usually too narrow.", "The remaining notes are on the crystal's structure and ground state.", "Nearly all the compounds of Ra from which the hull is built are copies of like elements' compounds, so a missing competing phase is likelier than usual.", "r²SCAN+rVV10 puts Cu's and Ag's filled d levels too high, so such a compound's gap is typically 1 to 2 eV too narrow, and can close."], "caution": "Some of these results are doubtful; see the notes after them.", "structure": {"cell": {"a": 13.942, "b": 10.005, "c": 4.921, "beta": 91.13}, "sites": [["Ag", "4g", 0, 0.1962, 0], ["Ra", "4i", 0.2636, 0, 0.7681], ["Br", "4i", 0.1044, 0, 0.2618], ["Br", "8j", 0.1414, 0.3058, 0.7304]], "relaxed_in": "r²SCAN+rVV10", "starting_structure": "a guess, made by putting other elements into another crystal's structure, with its cell estimated from like compounds, by learned potentials and a fit to DFT's volumes"}, "values": {"refractive_index_at_long_wavelengths": 1.88, "electronic_permittivity": 3.53, "refractive_index_at_589_nm": 1.92, "refractive_index_at_589_nm_by_polarisation": {"at 43° from c": 1.9, "along b": 1.91, "at 42° from a": 1.95}, "birefringence_at_long_wavelengths": 0.041, "birefringence_at_589_nm": 0.047, "abbe_number": 28, "onset_of_direct_absorption_at_1_per_μm_eV": 4.09, "onset_above_band_gap_eV": 0.23, "onset_of_direct_absorption_at_10_per_μm_eV": 5.29, "direct_absorption_at_589_nm_per_μm": 0, "efficiency_of_an_ideal_solar_cell_0.5_μm_thick_by_direct_absorption_percent": 0.1}, "ground_state": {"method": "r²SCAN+rVV10", "program": "dft", "energy_above_hull_meV_per_atom": 61, "magnetic_order": "none"}, "notes_on_the_results": {"notes": ["Every transition is moved up by 0.78 eV, which makes the least direct gap 3.86 eV, as in HSE06. That is also its band gap.", "The transition across r²SCAN+rVV10's least direct gap, at Γ, is allowed: its Kane energy 2|p|²/m is 1.29 eV, as a mean over polarisations.", "Some polarisation reaches 1 per μm at 3.89 eV, and at 4.28 eV all of them do, a spread of 0.39 eV. The first polarisation lies along b and the last at 27° from a, 90° apart.", "Up to 11 eV, the mean ε₂, smoothed by 0.1 eV, has a peak of 5.8 at 8.5 eV.", "Spin–orbit coupling, which is left out, narrows the least direct gap by 0.08 eV, and may move the onsets by as much."]}, "run_times": {"this_property": ["HSE06 single point (10 atoms, 16 k-points): 6 s on 16 vCPUs (AMD EPYC).", "r²SCAN+rVV10 single point with independent-particle optics, 2 runs (10 atoms, 48 k-points): 53 s (1 k-point for the optics, 35 empty bands) and 11 min (69 empty bands, k·p interpolation between the k-points) on 4 vCPUs (Intel Xeon).", "Together these used 50 vCPU-minutes."]}}